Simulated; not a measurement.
{"material": "amorphous Al₀.₈Zn₀.₂O₁.₄ on monolayer WS₂", "family": "amorphous insulators on monolayer channels", "design": {"channel": "WS2", "host": "Al", "guest": "Zn", "share": 0.2, "nitrogen": 0}, "what": "one periodic stack of amorphous Al₀.₈Zn₀.₂O₁.₄ and monolayer WS₂, with two interfaces", "formula": "Al48W12Zn12H8O88S24", "method": "A stack is periodic, with one perfect trigonal prismatic sheet of 12 formula units between the two faces of a film of the insulator. The film was melted and quenched alone by the learned potential PET-MAD, with every mass set to 25 u, and four hydrogens on each face, which extra anions balance (two H₂O in an oxide). Restraints kept it within 21 Å, the anions apart, and each hydrogen on an anion near its face. That potential, with D3's dispersion, laid the sheet on the film and set the stack's height. Then r²SCAN+rVV10 relaxed its atoms for up to about eight steps at Γ, and r²SCAN at one other k-point lined up the sheet and the film's middle by the potentials at their atoms. The insulator's edges are medians over 6 cells of the glass alone, which PET-MAD quenched and r²SCAN relaxed. They are from PBE0 with 1/ε∞ of exact exchange, in one snapshot of PET-MAD's zero-point and 300 K vibrations. The sheet is cut from the 2H crystal, as r²SCAN+rVV10 relaxes that. Its edges are the free sheet's in HSE06, each moved as spin–orbit coupling moves r²SCAN's. The code is our DFT code, but for the crystal, the spin–orbit shifts and the glass's ε∞, which are VASP's.", "check_against_measurements": {"summary": "This method failed its check, against 20 barriers for holes by photoemission on MoS₂ and WS₂ of one or more layers. A change of insulator was 1.31 eV off (root mean square), where 0.5 was allowed and predicting no change gives 1.28. The values were 1.0 eV off, and the worst, one each of TiO₂ and ZnO, 2.5 eV. Three changes of channel on silica were 0.95 eV off, against 0.57. Six conduction edges by internal photoemission were from 0.4 eV too low to 1.4 eV too high. These figures are from before hydrogen was tethered to the anions in the melt. The channel's gap, which the barrier for electrons subtracts, is unchecked, as are the density, the permittivity and the bonds.", "properties": {}}, "caveats": ["The barriers rest on the dipoles of the film's faces, which the potential and the assumed amount of hydrogen set, and the standard errors leave that out. The potential feels no long-range field, and nothing keeps a film unpolarised. So a stack's barriers are for the film's middle, between faces whose own can differ by 2 eV. An insulator that is grown on a sheet may meet it quite differently, and its screening of the sheet's gap isn't included.", "A stack has a gap if r²SCAN gives it over 0.3 eV at its one k-point. The others are averaged in, and the mean is unsound if they are the majority.", "By our own rule, a cell is partly crystallised if its cations' strongest Bragg peak is over half a perfect crystal's. Glassy ones have 0.15 to 0.4 of it, and some lie between.", "The hybrid's gaps of these glasses can miss those of real films by about 2 eV either way. Silica's is 9.9 eV against a measured 8.9 (Afanas'ev and Stesmans, 2000).", "The quick quench leaves defects in some films, such as molecules of water, or silicon with under four anions."], "against_photoemission": "This very pair wasn't compared. In the check's Al₂O₃ on monolayer WS₂, the barrier for holes is 0.32 eV above one group's measured value. This design may miss by another amount.", "this_stack": {"electron_barrier_ev": 1.26, "hole_barrier_ev": 3.103, "r2scan_gap_at_one_k_point_ev": 2.47}, "mean_of_all_stacks": {"electron_barrier_ev": 1.305, "hole_barrier_ev": 3.057, "percent_with_a_gap": 100.0}, "partly_crystallised": false, "strongest_bragg_peak_of_the_cations": 0.202, "closest_pair_across_without_hydrogen": {"atoms": "S–O", "angstrom": 2.98}, "hydrogens_on_no_anion": 0, "quench_ps": 14.4, "structure_from_learned_potential": {"lattice_angstrom": [[10.97, 0.0, 0.0], [-5.485, 9.5, 0.0], [0.0, 0.0, 27.18]], "sites_fractional": [["W", 0.1825, 0.681, 0.0566], ["S", 0.8483, 0.3478, 0.9994], ["S", 0.8491, 0.3479, 0.1142], ["W", 0.3494, 0.0154, 0.0572], ["S", 0.0151, 0.6813, 0.9996], ["S", 0.0172, 0.6836, 0.113], ["W", 0.1823, 0.1815, 0.0573], ["S", 0.8487, 0.8477, 0.9996], ["S", 0.8503, 0.8486, 0.1146], ["W", 0.3485, 0.5143, 0.0574], ["S", 0.0161, 0.181, 0.9995], ["S", 0.0156, 0.1819, 0.1147], ["W", 0.5171, 0.8485, 0.0575], ["S", 0.1826, 0.5146, 0.9994], ["S", 0.1812, 0.515, 0.1142], ["W", 0.5158, 0.3485, 0.0572], ["S", 0.1835, 0.0156, 0.9995], ["S", 0.1826, 0.0148, 0.1146], ["W", 0.6827, 0.6816, 0.0577], ["S", 0.3493, 0.3484, 0.9999], ["S", 0.3492, 0.3485, 0.1148], ["W", 0.8493, 0.0148, 0.0572], ["S", 0.5158, 0.6814, 0.0006], ["S", 0.5152, 0.6809, 0.115], ["W", 0.6825, 0.1809, 0.0571], ["S", 0.3505, 0.8487, 0.0], ["S", 0.3488, 0.8477, 0.1141], ["W", 0.8488, 0.5141, 0.0571], ["S", 0.5157, 0.182, 0.9997], ["S", 0.5161, 0.182, 0.1146], ["W", 0.0164, 0.8496, 0.0566], ["S", 0.683, 0.5157, 0.0001], ["S", 0.683, 0.5145, 0.1148], ["W", 0.015, 0.3474, 0.0567], ["S", 0.6826, 0.0145, 0.9997], ["S", 0.6832, 0.0154, 0.1149], ["O", 0.038, 0.8416, 0.3672], ["O", 0.3427, 0.4661, 0.6533], ["O", 0.5052, 0.8237, 0.2946], ["Al", 0.9193, 0.9248, 0.588], ["Al", 0.0825, 0.9638, 0.4871], ["O", 0.762, 0.5581, 0.5757], ["O", 0.6258, 0.0967, 0.4881], ["O", 0.5699, 0.4288, 0.6475], ["Al", 0.8053, 0.7958, 0.6823], ["O", 0.3637, 0.1798, 0.7252], ["O", 0.6652, 0.547, 0.8248], ["Al", 0.9286, 0.7534, 0.4166], ["Al", 0.3684, 0.272, 0.7842], ["Al", 0.6646, 0.5248, 0.7617], ["O", 0.6762, 0.3661, 0.7412], ["O", 0.0954, 0.214, 0.6996], ["O", 0.6761, 0.5052, 0.2779], ["Al", 0.7582, 0.8373, 0.4842], ["O", 0.7743, 0.318, 0.8295], ["Al", 0.5436, 0.582, 0.5074], ["Al", 0.0974, 0.7239, 0.333], ["O", 0.3171, 0.5649, 0.4043], ["O", 0.0818, 0.3816, 0.3384], ["Al", 0.6014, 0.2383, 0.5005], ["Al", 0.0514, 0.4404, 0.2823], ["O", 0.6151, 0.9998, 0.5956], ["Al", 0.1798, 0.6016, 0.7693], ["O", 0.9116, 0.0626, 0.6168], ["O", 0.9441, 0.6357, 0.4571], ["O", 0.475, 0.2275, 0.8186], ["Al", 0.1759, 0.3365, 0.8133], ["Zn", 0.2271, 0.1937, 0.32], ["Al", 0.2884, 0.0014, 0.2773], ["Al", 0.6898, 0.4035, 0.6111], ["O", 0.591, 0.9457, 0.6909], ["O", 0.7894, 0.674, 0.7281], ["O", 0.6333, 0.7374, 0.6523], ["Al", 0.4379, 0.7264, 0.4328], ["Al", 0.944, 0.4359, 0.6901], ["O", 0.5677, 0.8467, 0.3887], ["O", 0.1133, 0.6904, 0.6233], ["Al", 0.2095, 0.3982, 0.6978], ["Al", 0.8024, 0.3095, 0.3491], ["O", 0.3434, 0.799, 0.4571], ["O", 0.172, 0.8834, 0.4655], ["O", 0.9118, 0.4215, 0.3957], ["O", 0.8192, 0.0273, 0.463], ["Al", 0.9907, 0.1803, 0.4726], ["O", 0.4199, 0.4323, 0.4746], ["O", 0.793, 0.8232, 0.3216], ["O", 0.4975, 0.6299, 0.8889], ["O", 0.9219, 0.874, 0.4558], ["O", 0.1025, 0.3729, 0.2341], ["O", 0.9835, 0.7424, 0.8228], ["O", 0.3786, 0.7379, 0.6269], ["Al", 0.9523, 0.4041, 0.8497], ["Al", 0.7457, 0.6358, 0.3272], ["O", 0.0743, 0.9592, 0.5529], ["Al", 0.9366, 0.6304, 0.6054], ["O", 0.3018, 0.3348, 0.269], ["O", 0.167, 0.1805, 0.7874], ["O", 0.9614, 0.5501, 0.5462], ["Zn", 0.2853, 0.4034, 0.5786], ["O", 0.1026, 0.5737, 0.8278], ["O", 0.1167, 0.5355, 0.4695], ["Al", 0.8362, 0.5129, 0.2637], ["O", 0.0223, 0.5723, 0.7352], ["O", 0.0992, 0.9322, 0.7369], ["O", 0.7751, 0.6112, 0.3902], ["O", 0.3386, 0.9296, 0.6915], ["O", 0.4889, 0.5549, 0.5689], ["O", 0.1372, 0.6229, 0.2844], ["O", 0.8513, 0.4714, 0.6454], ["Al", 0.5099, 0.4972, 0.8615], ["Zn", 0.4501, 0.9151, 0.3486], ["O", 0.6641, 0.3364, 0.3699], ["O", 0.3713, 0.2781, 0.3746], ["O", 0.924, 0.5163, 0.8927], ["O", 0.7181, 0.4041, 0.4765], ["Al", 0.0421, 0.4519, 0.5251], ["O", 0.4871, 0.0666, 0.3924], ["O", 0.628, 0.266, 0.5661], ["O", 0.881, 0.9717, 0.7122], ["O", 0.1393, 0.1449, 0.4771], ["O", 0.3237, 0.9185, 0.2272], ["O", 0.5839, 0.2015, 0.6587], ["Al", 0.2048, 0.5928, 0.6218], ["O", 0.2978, 0.2448, 0.5584], ["Al", 0.0574, 0.0673, 0.7404], ["O", 0.5458, 0.3846, 0.9015], ["O", 0.0318, 0.0959, 0.3464], ["Zn", 0.7338, 0.4523, 0.8734], ["O", 0.1067, 0.4603, 0.6672], ["O", 0.5575, 0.5998, 0.3372], ["Al", 0.3235, 0.257, 0.4928], ["Al", 0.5226, 0.3161, 0.6999], ["Al", 0.236, 0.078, 0.585], ["O", 0.4245, 0.1585, 0.3004], ["Al", 0.9865, 0.9293, 0.3237], ["Al", 0.54, 0.1075, 0.5996], ["O", 0.1341, 0.6595, 0.3876], ["O", 0.0327, 0.3055, 0.847], ["O", 0.9518, 0.2636, 0.5208], ["Al", 0.446, 0.9067, 0.7338], ["Al", 0.1511, 0.7097, 0.4519], ["Zn", 0.2872, 0.8611, 0.6243], ["O", 0.1776, 0.4928, 0.5689], ["Al", 0.6077, 0.7815, 0.3327], ["O", 0.199, 0.4488, 0.7595], ["O", 0.8484, 0.2349, 0.6933], ["O", 0.7987, 0.1508, 0.3619], ["O", 0.9043, 0.788, 0.6303], ["O", 0.2704, 0.8705, 0.3192], ["O", 0.0543, 0.2918, 0.4226], ["O", 0.3383, 0.7531, 0.7623], ["Al", 0.6236, 0.2399, 0.7929], ["O", 0.5768, 0.085, 0.7577], ["Zn", 0.3859, 0.992, 0.4563], ["Al", 0.1112, 0.4808, 0.4036], ["O", 0.7247, 0.6512, 0.4953], ["O", 0.1877, 0.0508, 0.6449], ["Zn", 0.6796, 0.0525, 0.4221], ["Al", 0.0587, 0.6767, 0.8664], ["O", 0.1276, 0.9974, 0.2807], ["Al", 0.8232, 0.5653, 0.5118], ["O", 0.563, 0.7357, 0.4764], ["Al", 0.9831, 0.2126, 0.3657], ["O", 0.3513, 0.3902, 0.8301], ["Al", 0.2479, 0.0181, 0.6983], ["Al", 0.5603, 0.8501, 0.635], ["Al", 0.7905, 0.4692, 0.4168], ["Al", 0.4832, 0.2087, 0.3613], ["O", 0.8929, 0.5185, 0.205], ["O", 0.8633, 0.3787, 0.2897], ["O", 0.425, 0.1767, 0.4834], ["O", 0.1726, 0.8187, 0.8999], ["Zn", 0.4866, 0.4449, 0.2842], ["Zn", 0.3241, 0.759, 0.2665], ["Zn", 0.3976, 0.451, 0.3969], ["Zn", 0.7547, 0.0652, 0.5359], ["Al", 0.9249, 0.1267, 0.6738], ["O", 0.7866, 0.8945, 0.5456], ["Al", 0.6631, 0.132, 0.6994], ["O", 0.4864, 0.4298, 0.7422], ["O", 0.3639, 0.0228, 0.582], ["O", 0.9211, 0.6587, 0.3042], ["Zn", 0.9865, 0.7275, 0.7499], ["Al", 0.5198, 0.5561, 0.632], ["H", 0.0879, 0.3886, 0.2004], ["H", 0.3616, 0.9515, 0.195], ["H", 0.2368, 0.3586, 0.2517], ["H", 0.9447, 0.6074, 0.1886], ["H", 0.4951, 0.2929, 0.885], ["H", 0.2428, 0.8208, 0.9214], ["H", 0.5649, 0.6957, 0.9116], ["H", 0.9861, 0.8279, 0.8324]]}, "structure_after_r2scan": {"lattice_angstrom": [[10.97, 0.0, 0.0], [-5.485, 9.5, 0.0], [0.0, 0.0, 27.18]], "sites_fractional": [["W", 0.2156, 0.7091, 0.0561], ["S", 0.8819, 0.3751, 0.9987], ["S", 0.8825, 0.375, 0.1141], ["W", 0.3825, 0.0432, 0.0562], ["S", 0.0478, 0.7084, 0.999], ["S", 0.0499, 0.7102, 0.1136], ["W", 0.2162, 0.2096, 0.0565], ["S", 0.8824, 0.876, 0.9987], ["S", 0.8832, 0.8762, 0.1143], ["W", 0.3825, 0.543, 0.0566], ["S", 0.0494, 0.2092, 0.9987], ["S", 0.0495, 0.2096, 0.1142], ["W", 0.5504, 0.8765, 0.0568], ["S", 0.216, 0.5426, 0.9984], ["S", 0.2155, 0.5429, 0.1141], ["W", 0.5491, 0.3764, 0.0563], ["S", 0.2161, 0.0432, 0.9984], ["S", 0.2161, 0.0429, 0.1142], ["W", 0.7162, 0.7093, 0.0567], ["S", 0.3823, 0.3766, 0.9988], ["S", 0.3828, 0.3764, 0.1143], ["W", 0.8827, 0.0428, 0.0566], ["S", 0.55, 0.71, 0.9994], ["S", 0.5495, 0.7092, 0.1146], ["W", 0.716, 0.2089, 0.0566], ["S", 0.3837, 0.8763, 0.9989], ["S", 0.3827, 0.8761, 0.1137], ["W", 0.8821, 0.5419, 0.0567], ["S", 0.5496, 0.2097, 0.9987], ["S", 0.549, 0.2096, 0.1142], ["W", 0.0496, 0.8766, 0.0563], ["S", 0.7164, 0.5431, 0.9988], ["S", 0.7156, 0.5422, 0.1143], ["W", 0.049, 0.3758, 0.0562], ["S", 0.7162, 0.0425, 0.9987], ["S", 0.7166, 0.0431, 0.1146], ["O", 0.0275, 0.8365, 0.3688], ["O", 0.3349, 0.4577, 0.6532], ["O", 0.49, 0.811, 0.2954], ["Al", 0.9091, 0.9164, 0.5882], ["Al", 0.0723, 0.9567, 0.4873], ["O", 0.7533, 0.5499, 0.5763], ["O", 0.6134, 0.0883, 0.4879], ["O", 0.5622, 0.4222, 0.648], ["Al", 0.798, 0.7889, 0.6827], ["O", 0.3573, 0.1734, 0.7258], ["O", 0.6606, 0.5444, 0.8247], ["Al", 0.9169, 0.7452, 0.4173], ["Al", 0.3613, 0.2653, 0.785], ["Al", 0.6579, 0.519, 0.7619], ["O", 0.6688, 0.3597, 0.7415], ["O", 0.0865, 0.2061, 0.7], ["O", 0.6671, 0.4928, 0.2782], ["Al", 0.747, 0.8289, 0.4847], ["O", 0.7683, 0.3144, 0.8302], ["Al", 0.5336, 0.5737, 0.5072], ["Al", 0.0874, 0.721, 0.334], ["O", 0.3052, 0.5555, 0.4046], ["O", 0.0717, 0.3728, 0.3386], ["Al", 0.5906, 0.2308, 0.5004], ["Al", 0.0444, 0.4366, 0.2832], ["O", 0.606, 0.993, 0.5953], ["Al", 0.1741, 0.5934, 0.7685], ["O", 0.902, 0.053, 0.6178], ["O", 0.9338, 0.6279, 0.4574], ["O", 0.469, 0.2221, 0.8191], ["Al", 0.1691, 0.3302, 0.8142], ["Zn", 0.2025, 0.1857, 0.3242], ["Al", 0.2791, 0.0016, 0.2785], ["Al", 0.6812, 0.3951, 0.6117], ["O", 0.5845, 0.94, 0.6907], ["O", 0.7839, 0.6669, 0.728], ["O", 0.6258, 0.7305, 0.6524], ["Al", 0.4257, 0.716, 0.4336], ["Al", 0.9367, 0.429, 0.6902], ["O", 0.5548, 0.8369, 0.3893], ["O", 0.1047, 0.6823, 0.6238], ["Al", 0.202, 0.3899, 0.6976], ["Al", 0.7885, 0.3047, 0.348], ["O", 0.3325, 0.7896, 0.4582], ["O", 0.1619, 0.8755, 0.4668], ["O", 0.9008, 0.4156, 0.3944], ["O", 0.8073, 0.0191, 0.4633], ["Al", 0.979, 0.1725, 0.4729], ["O", 0.4105, 0.4257, 0.474], ["O", 0.7768, 0.8105, 0.3218], ["O", 0.491, 0.6274, 0.8879], ["O", 0.911, 0.8662, 0.4567], ["O", 0.0999, 0.3735, 0.2351], ["O", 0.9996, 0.7535, 0.8232], ["O", 0.3705, 0.731, 0.6272], ["Al", 0.947, 0.3996, 0.8497], ["Al", 0.7281, 0.6226, 0.3279], ["O", 0.0644, 0.9526, 0.5532], ["Al", 0.928, 0.6229, 0.6057], ["O", 0.2881, 0.3139, 0.2701], ["O", 0.1606, 0.1745, 0.7877], ["O", 0.9535, 0.5443, 0.5464], ["Zn", 0.2766, 0.3956, 0.5784], ["O", 0.0998, 0.5648, 0.8272], ["O", 0.1055, 0.527, 0.4695], ["Al", 0.8335, 0.514, 0.2633], ["O", 0.0151, 0.5646, 0.7356], ["O", 0.0936, 0.9267, 0.7374], ["O", 0.7648, 0.6032, 0.3907], ["O", 0.3323, 0.9237, 0.6915], ["O", 0.4798, 0.5472, 0.5689], ["O", 0.1251, 0.6189, 0.2856], ["O", 0.8433, 0.4634, 0.6456], ["Al", 0.5049, 0.4942, 0.8612], ["Zn", 0.437, 0.9027, 0.3495], ["O", 0.6501, 0.3289, 0.3708], ["O", 0.3545, 0.2652, 0.3757], ["O", 0.9236, 0.5184, 0.8914], ["O", 0.7091, 0.3961, 0.4769], ["Al", 0.0327, 0.4448, 0.5253], ["O", 0.4728, 0.0564, 0.3924], ["O", 0.6181, 0.2589, 0.5661], ["O", 0.8737, 0.9639, 0.7131], ["O", 0.1278, 0.1377, 0.4773], ["O", 0.3105, 0.9155, 0.2283], ["O", 0.5771, 0.1959, 0.6585], ["Al", 0.197, 0.5852, 0.622], ["O", 0.2886, 0.2373, 0.5578], ["Al", 0.0503, 0.0606, 0.7409], ["O", 0.5454, 0.3862, 0.9018], ["O", 0.0085, 0.0822, 0.3486], ["Zn", 0.7324, 0.4529, 0.8732], ["O", 0.0996, 0.4533, 0.6676], ["O", 0.5445, 0.5862, 0.3403], ["Al", 0.3132, 0.2507, 0.4916], ["Al", 0.515, 0.3104, 0.7005], ["Al", 0.2267, 0.0713, 0.5851], ["O", 0.4232, 0.1626, 0.2991], ["Al", 0.9704, 0.918, 0.3247], ["Al", 0.5309, 0.1006, 0.5995], ["O", 0.1249, 0.6538, 0.3879], ["O", 0.0248, 0.2979, 0.8477], ["O", 0.9408, 0.2559, 0.5213], ["Al", 0.44, 0.9003, 0.7337], ["Al", 0.1404, 0.7018, 0.4524], ["Zn", 0.2781, 0.8534, 0.6242], ["O", 0.168, 0.4841, 0.5692], ["Al", 0.5911, 0.7665, 0.3335], ["O", 0.1925, 0.4403, 0.7594], ["O", 0.8409, 0.2281, 0.6935], ["O", 0.7826, 0.1454, 0.3615], ["O", 0.8963, 0.7806, 0.6306], ["O", 0.2608, 0.8697, 0.3201], ["O", 0.0389, 0.2834, 0.4229], ["O", 0.3323, 0.7454, 0.7618], ["Al", 0.6173, 0.2337, 0.7936], ["O", 0.5699, 0.0789, 0.7579], ["Zn", 0.3752, 0.9827, 0.4572], ["Al", 0.1016, 0.4736, 0.4035], ["O", 0.7149, 0.6431, 0.4959], ["O", 0.1816, 0.0453, 0.6453], ["Zn", 0.6669, 0.0441, 0.4218], ["Al", 0.0652, 0.6747, 0.8656], ["O", 0.1166, 0.9936, 0.2835], ["Al", 0.8136, 0.5575, 0.5123], ["O", 0.5527, 0.7277, 0.4768], ["Al", 0.9659, 0.2048, 0.3663], ["O", 0.3445, 0.3834, 0.8311], ["Al", 0.242, 0.0122, 0.6985], ["Al", 0.5528, 0.8433, 0.6348], ["Al", 0.7807, 0.4621, 0.4174], ["Al", 0.4695, 0.1994, 0.3628], ["O", 0.8932, 0.5353, 0.2042], ["O", 0.8556, 0.3759, 0.289], ["O", 0.4145, 0.1697, 0.4831], ["O", 0.1965, 0.8129, 0.8963], ["Zn", 0.4755, 0.3861, 0.2805], ["Zn", 0.3118, 0.7553, 0.2667], ["Zn", 0.398, 0.4519, 0.3921], ["Zn", 0.7423, 0.0561, 0.5353], ["Al", 0.9162, 0.1184, 0.6746], ["O", 0.7761, 0.8862, 0.5462], ["Al", 0.6553, 0.1261, 0.6995], ["O", 0.4794, 0.4237, 0.743], ["O", 0.3546, 0.0156, 0.5821], ["O", 0.9104, 0.6561, 0.3051], ["Zn", 0.9802, 0.7208, 0.7506], ["Al", 0.5122, 0.5491, 0.6319], ["H", 0.0761, 0.3775, 0.2014], ["H", 0.3522, 0.9498, 0.1966], ["H", 0.2334, 0.3493, 0.2525], ["H", 0.9659, 0.6273, 0.1945], ["H", 0.4933, 0.2921, 0.8873], ["H", 0.2757, 0.814, 0.9116], ["H", 0.5684, 0.7117, 0.9007], ["H", 0.0445, 0.854, 0.8276]]}, "definitions": "The barrier for holes is the channel's valence edge less the insulator's, and that for electrons is the insulator's conduction edge less the channel's. By our own rule, the glass's valence edge passes over one filled level for every 20 anions, which in oxides usually puts it 0.2 to 0.7 eV under the highest, and with nitrogen can put it further. Its conduction edge passes over up to as many empty levels that are spread over fewer than ten atoms.", "run_times": ["r²SCAN and HSE06 on the channel in our DFT code, 2 runs (3 to 12 atoms): 22 to 28 s each on 16 vCPUs (AMD EPYC, Intel Xeon).", "melt, quench and vibrations of the glass with PET-MAD, 6 runs (132 atoms): 2,350 to 3,470 s each on 4 vCPUs (AMD EPYC).", "r²SCAN relaxation of the glass in our DFT code, 6 runs (132 atoms): 108 to 522 s each on 16 vCPUs (AMD EPYC, Intel Xeon).", "levels of the glass in our DFT code, once with HSE06 and twice with dielectric-dependent PBE0, 6 runs (132 atoms): 245 to 534 s each on 16 vCPUs (AMD EPYC, Intel Xeon).", "melt and quench of the film with PET-MAD, 16 runs (156 atoms): 2,107 to 2,993 s each on 4 vCPUs (AMD EPYC).", "relaxation of the sheet on the film with PET-MAD and D3, 16 runs (192 atoms): 374 to 849 s each on 4 vCPUs (AMD EPYC).", "r²SCAN+rVV10 relaxation of the stack in our DFT code, 16 runs (192 atoms): 47 to 209 s each on 16 vCPUs (AMD EPYC, Intel Xeon)."]}